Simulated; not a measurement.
{"formula": "HfPd6Cu2", "space_group": "C2/m", "property": "optical response and colour of a metal", "method": {"name": "r²SCAN", "program": "dft", "known_error": "In our tests on 21 metals, its reflectance near 633 nm missed the measured one by 4 percentage points in the median, but by 19 to 28 in copper, TiN and AuAl₂, and in an earlier test by 38 in VN."}, "notes": ["The spectrum is that of independent particles, without local fields or spin–orbit coupling. The free electrons' damping isn't calculated, but taken as 0.1 eV. The transitions between bands are smeared by 0.1 eV, and their lifetimes, which would smooth peaks and dips, are left out.", "A reflectance is a flat surface's at normal incidence, and the colour is that of its mirror reflection in daylight. They and ε are means over polarisations. The film is free-standing and has that mean ε, and the sunlight is AM1.5G. The sphere is far smaller than the wavelength, and a value for a range is a mean over photon energy.", "r²SCAN puts the filled d bands of Cu too high, so any transitions from them begin too low, in a true metal by some tenths of an eV.", "The lowest plasmon is taken as the first energy at which ε₁ rises through zero with an ε₂ under 2, or under 5 if that zero is sharp."], "structure": {"cell": {"a": 8.572, "b": 3.959, "c": 8.151, "beta": 106.58}, "sites": [["Hf", "2a", 0, 0, 0], ["Pd", "4i", 0.0064, 0, 0.3256], ["Pd", "4i", 0.3353, 0, 0.4464], ["Pd", "4i", 0.3377, 0, 0.1122], ["Cu", "4i", 0.321, 0, 0.7672]], "relaxed_in": "r²SCAN", "starting_structure": "a calculated one from the Alexandria database"}, "values": {"unscreened_plasma_energy_of_free_electrons_eV": 3.99, "least_unscreened_plasma_energy_over_polarisations_eV": 3.58, "polarisation_of_plasmon_and_onset": "in the direction in which the crystal conducts best", "lowest_plasmon_eV": null, "interband_onset_eV": null, "reflectance_percent": {"450 nm": 54, "550 nm": 59, "633 nm": 62, "650 nm": 62}, "permittivity_at_633_nm": {"ε1": -6.1, "ε2": 24}, "interband_ε2": {"0.5 eV": 70, "0.75 eV": 56, "1 eV": 44, "1.25 eV": 36, "1.5 eV": 32, "2 eV": 23, "3 eV": 14, "5 eV": 7.3}, "plasmonic_quality_−ε1/ε2_at_633_nm": 0.26, "colour_CIELAB": {"L*": 82, "a*": 1, "b*": 5, "C*": 5}, "sunlight_absorbed_by_an_opaque_piece_percent": 37, "daylight_through_a_10_nm_film_percent": 22, "width_of_hyperbolic_range_eV": 0.0, "absorption_of_a_small_sphere_in_water_um2_per_um3": {"400 to 700 nm": 15, "700 to 1350 nm": 4.1}, "mean_interband_ε2_from_800_to_2500_nm": 46}, "ground_state": {"method": "r²SCAN", "program": "dft", "energy_above_hull_meV_per_atom": 75, "magnetic_order": "none"}, "notes_on_the_results": {"notes": ["The free electrons' plasma energy is 3.99 eV (4.7 at 29° from c, 3.6 at 45° from a and 3.6 along b). The plasmon is given for light polarised in the direction in which the crystal conducts best. That polarisation's ε₁ first rises through zero at 1.44 eV, but with an ε₂ of 28 that is too damped to count as a plasmon. That polarisation has no plasmon up to 24 eV.", "For light polarised in the direction in which the crystal conducts best, the ε₂ of the transitions between bands is already over 1 at 0.3 eV, the lowest energy that is looked at, so no onset is given.", "At 633 nm, depending on the polarisation, the reflectance runs from 59 to 64%, a contrast of 6 points by the unrounded values.", "The absorption of a small sphere of it in water has no strong, clear peak between 0.5 and 5 eV, but rises to 70 μm² per μm³ by 5 eV. The sphere's plasmon needs ε₁ near −3.5 and a small ε₂.", "From 1.08 eV to 1.78 eV, ε₁ is negative for one polarisation and positive for another, and that is the widest of several such stretches. But to count as hyperbolic it has to be larger in size than ε₂ in both, and no such range is 0.05 eV wide. Within that stretch it comes nearest at 1.48 eV, where ε is −8.7 + 34i along b and 4.8 + 29i at 5° from c."]}, "run_times": {"this_property": ["r²SCAN single point with independent-particle optics (9 atoms, 576 k-points, 144-point k-mesh for the optics, 164 bands, k·p interpolation between the k-points): 60 s on 16 vCPUs (AMD EPYC)."]}}